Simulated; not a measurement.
{"formula": "GaN", "space_group": "P6_3mc", "property": "point defect", "of": {"defect": "O on N's site"}, "method": {"name": "DD-RSH-CAM supercell at one k-point, with the atoms relaxed from where r²SCAN left them after a search in PBEsol, and corrected for its size, with r²SCAN's changes of energy in a larger supercell of 140 atoms", "program": "VASP 6.6.1, with our DFT code for the band gap and the permittivities, and pydefect 0.10.1 for the correction", "known_error": "Seventeen donors' levels were 0.19 eV from measured ones on average, but the six deeper than 0.1 eV were 0.4 off and the worst 1.7; those tests had no larger supercell and no relaxation in the hybrid."}, "notes": ["Charges from +1 to −1 were calculated, in a supercell of 72 atoms whose images lie 9.5 Å apart. There, at one mean-value k-point, away from Γ, VASP relaxed ten defect structures with PBEsol, and then, with r²SCAN, the best at each charge that the defect held. A relaxation stops, often at its first step in the second functional, once it is predicted to gain under 4 meV more in the first or 8 meV in the second, and that gain is counted. One that runs out of steps may have up to 50 meV left. The size correction (after Kumagai and Oba) uses a static permittivity of 9.6 to 10.6 by axis.", "A DX centre isn't ruled out, since the search has missed that deep state of charge −1 in other such donors. Only the nearest neighbours are listed, so longer bonds may be left out.", "A shallow level's depth isn't the hybrid's own, since the model takes its mass and permittivity from the study in r²SCAN.", "The remaining notes are on the crystal's structure and ground state.", "The gap in r²SCAN is typically 20 to 30% too narrow, by our tests."], "structure": {"cell": {"a": 3.183, "c": 5.183}, "sites": [["Ga", "2b", "1/3", "2/3", 0], ["N", "2b", "1/3", "2/3", 0.3768]], "relaxed_in": "r²SCAN", "starting_structure": "a calculated one from the Materials Project"}, "values": {"host_band_gap_eV": 3.63, "stable_charges": [1, 0], "further_charges_may_be_stable": true, "transition_levels": [{"charges": "+1/0", "above_valence_band_eV": 3.6, "below_conduction_band_eV": 0.03, "kind": "shallow donor"}]}, "measured": ["Measured on GaN (wurtzite, P63mc): defect level below the conduction band 0.03 eV (for O, donor, on N site).", "Measured on GaN (P63mc): defect level below the conduction band 33.5 meV (single crystal, for O, donor, two-electron PL spectra).", "Measured on GaN (P63mc): defect level below the conduction band 32.6 meV (for O, shallow donor, tentative O assignment, optical measurements).", "Measured on GaN (P63mc): defect level below the conduction band 33.2 meV (for O, donor, N site, residual impurity, freestanding GaN substrate, magneto-optics and two-electron photoluminescence).", "Measured on GaN (P63mc): defect level below the conduction band 30 meV (for O, donor)."], "ground_state": {"method": "r²SCAN", "program": "our DFT code", "energy_above_hull_meV_per_atom": 0, "magnetic_order": "none"}, "notes_on_the_results": {"notes": ["VASP then relaxed the perfect cell and three of the defect's structures in DD-RSH-CAM, on the same lattice. The perfect cell's atoms hardly moved. The valence-band top is the perfect cell's highest level, moved by r²SCAN's step from its k-point to the true top, and the gap of 3.6 eV is DD-RSH-CAM's by our DFT code. DD-RSH-CAM's share of exact exchange falls from 100% at short range to 18% at long range, which is the inverse of the crystal's electronic permittivity, and is half way between at 0.3 Å.", "With r²SCAN, VASP also relaxed the states that are stable or nearly so in a larger supercell, of 140 atoms whose images lie 12.2 Å apart, and corrected them likewise. That changed their energies by 0.00 eV at +1. DD-RSH-CAM wasn't run in that cell, and its energies at those charges are given the same changes.", "As the Fermi level rises through the gap, the defect's charge goes from +1 to 0. (+1/0) is shallow: no deeper state of its electron was found, and a hydrogen-like model with a calculated band mass of 0.19 free-electron masses binds it by roughly 0.027 eV. No negative state was found to be stable in the gap.", "Counting from the valence-band top, the study from r²SCAN's energies, in HSE06's gap of 3.2 eV, has (+1/0) shallow, about 0.027 eV from the conduction-band bottom by a hydrogen-like model.", "At a charge of +1, it has 4 Ga at 2.03 Å, where N had 4 Ga at 1.95 Å.", "The defect's own relaxation in DD-RSH-CAM gained 0.01 eV at +1, 0.00 eV at 0 and 0.05 eV at −1."]}, "run_times": {"this_property": ["Our DFT code, r²SCAN DFPT permittivity and Born charges with their ground state (4 atoms, 486 k-points, 486-point k-mesh for the density and further k-points of its own for the field's response): 12 s on 4 vCPUs (Intel Xeon).", "Our DFT code, RPA@r²SCAN dielectric matrix at one q-point with its ground state (4 atoms, 18 k-points, 408 empty bands, 150 eV screening cutoff): 4 s on 4 vCPUs (AMD EPYC).", "Our DFT code, DD-RSH-CAM single point (4 atoms, 245 k-points): 9 s on 16 vCPUs (AMD EPYC).", "Our DFT code, r²SCAN single point (4 atoms, 245 k-points): 5 s on 4 vCPUs (AMD EPYC).", "Our DFT code, HSE06 single point (4 atoms, 245 k-points): 9 s on 16 vCPUs (AMD EPYC).", "Our DFT code, r²SCAN single point with band energies (4 atoms, 486 k-points, bands at 4 k-points): 3 s on 4 vCPUs (AMD EPYC).", "Our DFT code, r²SCAN DFPT Γ-point phonons, permittivity and Born charges with their ground state (4 atoms, 486 k-points, 486-point k-mesh for the density and further k-points of its own for the field's response): 17 s on 4 vCPUs (AMD EPYC).", "pydefect, finite-size charge corrections, 12 runs: 1 to 3 s each on 4 vCPUs (AMD EPYC), summing to 25 s.", "Its runs, timed or not, include those on the perfect crystal, and the semilocal search for the defect's structures."]}}